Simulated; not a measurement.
{"formula": "BaEr2CuO5", "space_group": "Pnma", "property": "Bader charges", "method": {"name": "r²SCAN+U (U = 3 eV on Cu), with Bader's analysis of the density", "program": "our DFT code", "known_error": "In our tests on ten compounds of lanthanides with 4f in the core, our DFT code's charge on the lanthanide was 0.03 to 0.08 e higher than VASP's, and no other element's differed by more."}, "notes": ["Sites are numbered by element in the order of the structure's list, and are given only where an element's atoms differ by 0.05 e or more.", "A Bader charge is not an oxidation state: in a salt it's usually smaller, and in an alloy it also counts how the atoms share the space.", "Our own script averages the atoms' charges, and gives any maximum of the density on a bond between two like atoms of a non-metal or metalloid to those atoms.", "The remaining notes are on the crystal's structure and ground state.", "Er is calculated as trivalent, with its 4f electrons held in the core, so their moment and levels are left out. Its PAW file is pslibrary's, regenerated with an added f projector that was set by agreement with VASP.", "In our tests on ten oxides and oxychlorides of divalent Cu, the gap in r²SCAN with a U missed measured ones by 0.4 eV on average, and was from 1.0 too narrow to 0.4 too wide.", "r²SCAN+U can choose the wrong magnetic order, or give one to a crystal that really has none."], "structure": {"cell": {"a": 12.066, "b": 5.619, "c": 7.076}, "sites": [["Ba", "4c", 0.0956, 0.25, 0.0702], ["Er", "4c", 0.2119, 0.25, 0.6164], ["Er", "4c", 0.426, 0.25, 0.8975], ["Cu", "4c", 0.3399, 0.25, 0.2861], ["O", "4c", 0.3991, 0.25, 0.584], ["O", "8d", 0.0677, -0.0052, 0.6629], ["O", "8d", 0.2275, 0.0031, 0.358]], "relaxed_in": "r²SCAN+U (U = 3 eV on Cu)", "starting_structure": "a measured one from the Crystallography Open Database"}, "values": {"mean_charges_e": {"Ba": 1.54, "Er": 2.15, "Cu": 1.07, "O": -1.38}, "charges_of_unlike_sites_e": {"O1": -1.42, "O2": -1.37, "O3": -1.38}, "mean_basin_volumes_Å3": {"Ba": 22.3, "Er": 12.2, "Cu": 9.6, "O": 12.7}}, "ground_state": {"method": "r²SCAN+U", "program": "our DFT code", "energy_above_hull_meV_per_atom": 0, "magnetic_order_without_4f_moments": "antiferromagnetic"}, "run_times": {"this_property": ["Our DFT code, r²SCAN+U single point with Bader charges (72 atoms, 48 k-points, spin-polarised): 4.1 min on 16 vCPUs (AMD EPYC)."]}}